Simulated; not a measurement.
{"formula": "CaC2O4", "space_group": "C2/m", "property": "elastic stiffness", "method": {"name": "r²SCAN, from the stresses under strains of about 1% with the atoms relaxed, at 0 K", "program": "dft", "known_error": "In our tests of r²SCAN on semiconductors and insulators without moments, the bulk modulus was typically 6% from the measured one (167 crystals), and the shear modulus 4%, mostly too high (57)."}, "notes": ["The constants are the independent ones, in Voigt's notation, with x along a and y in the plane of a and b.", "The first three moduli are a polycrystal's, as Hill's means of Reuss's and Voigt's bounds, and they give the sound speeds and the Debye temperature. The hydrostatic bulk modulus is a single crystal's, in the limit of zero pressure. The minimum conductivity is Cahill's estimate of what vibrations alone would carry in the same solid fully disordered, at high temperature, and isn't the crystal's.", "An elastically stable crystal can still have unstable vibrations.", "The remaining notes are on the crystal's structure and ground state.", "The gap in r²SCAN is typically 20 to 30% too narrow, by our tests."], "caution": "Some of these results are doubtful; see the notes after them.", "structure": {"cell": {"a": 9.752, "b": 7.369, "c": 6.215, "beta": 101.65}, "sites": [["Ca", "4i", 0.1789, 0, 0.9661], ["C", "4g", 0, 0.3942, 0], ["C", "4i", 0.0695, 0, 0.4559], ["O", "4i", 0.0547, 0, 0.2492], ["O", "4i", 0.182, 0, 0.5917], ["O", "8j", 0.1122, 0.3182, 0.9818]], "relaxed_in": "r²SCAN", "starting_structure": "a calculated one from the Open Quantum Materials Database"}, "values": {"bulk_modulus_GPa": 48.6, "shear_modulus_GPa": 14.1, "young_modulus_GPa": 38.6, "poisson_ratio": 0.37, "elastically_stable": true, "elastic_constants_GPa": {"C11": 116, "C12": 25.0, "C13": 38.2, "C22": 98.0, "C23": 15.3, "C33": 91.6, "C44": 1.4, "C55": 8.9, "C66": 28.4, "C15": -4.1, "C25": -2.0, "C35": -10.7, "C46": -0.8}, "density_g_per_cm3": 1.94, "hydrostatic_bulk_modulus_GPa": 45.9, "bulk_modulus_bounds_GPa": [45.9, 51.4], "shear_modulus_bounds_GPa": [5.4, 22.9], "universal_anisotropy_index": 16, "bulk_over_shear_modulus": 3.45, "young_moduli_along_x_y_z_GPa": [96.3, 92.0, 68.7], "linear_compressibilities_along_x_y_z_per_TPa": [4.3, 7.92, 9.59], "longitudinal_sound_speed_km_per_s": 5.89, "transverse_sound_speed_km_per_s": 2.69, "mean_sound_speed_km_per_s": 3.04, "debye_temperature_K": 362, "minimum_lattice_thermal_conductivity_W_per_m_K": 1.0}, "ground_state": {"method": "r²SCAN", "program": "dft", "energy_above_hull_meV_per_atom": 70, "magnetic_order": "none"}, "notes_on_the_results": {"notes": ["The crystal is so anisotropic that its polycrystal's shear modulus, and what follows from that, is only a rough guide.", "Its softest strain costs so little that a small error could make it unstable, so the shear modulus, and all that follows from that, is rough."]}, "run_times": {"this_property": ["r²SCAN relaxation in a fixed cell for the elastic constants, 9 runs (14 atoms, 84 k-points): from 5 s (2 steps) to 17 s (5 steps) on 16 vCPUs, summing to 88 s."]}}